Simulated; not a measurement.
{"material": "amorphous Zn₀.₇Al₀.₃O₁.₁₅ on GaN", "family": "amorphous insulators on GaN and silicon carbide", "design": {"channel": "GaN", "host": "Zn", "guest": "Al", "share": 0.3, "nitrogen": 0}, "what": "one periodic stack of amorphous Zn₀.₇Al₀.₃O₁.₁₅ and GaN(0001), with two interfaces", "formula": "Al20Ga120Zn46H18N120O85", "method": "Quenched from the melt with the learned potential PET-MAD, and partly relaxed in r²SCAN with the channel's inner planes held. The barriers use this stack's line-up, HSE06 edges for the channel, and dielectric-dependent PBE0 edges for the vibrating glass. The channel is two mirrored halves, whose backs are capped with hydrogen and face each other across a gap.", "check_against_measurements": {"summary": "Barriers for holes were compared with 18 photoemission values from three groups, mostly of simple oxides on GaN. A change of insulator within one group's values was 0.63 eV off, against 1.03 eV for predicting no change, but among the metal oxides alone it was hardly better than predicting no change. Barriers for electrons failed the same check (1.6 eV off, no better than no change), and oxynitrides, the interface's own dipole and the other properties are unchecked.", "properties": {"barrier for holes": {"bar": "missed, with an error in a change of 0.63 eV, where 0.5 was allowed and predicting no change gives 1.03", "least_change_taken_as_resolved": "0.65 eV"}}, "failed": {"barrier for electrons": "an error in a change of 1.63 eV, against a bar of 0.50 and 1.60 for predicting no change"}}, "known_limit": "Against 12 measured cases on GaN and SiC, ten of this method's conduction edges were within about 0.8 eV, as often high as low. MgO's was about 3 eV too low, and that of an oxide of Al and Ti 1.5 eV too high. So a change in the barrier for electrons between insulators was no better than predicting none.", "caveats": ["By our own rule, a cell is partly crystallised if its cations' strongest Bragg peak is over half a perfect crystal's. Glassy ones have 0.15 to 0.4 of it, and some lie between.", "The hybrid's gaps of these glasses can miss those of real films by about 2 eV either way. Silica's is 9.9 eV against a measured 8.9 (Afanas'ev and Stesmans, 2000), and MgO's barriers on GaN are 2.3 eV for holes and 0.1 for electrons, against a measured 1.2 and 2.8 (Supardan and colleagues, 2019)."], "against_photoemission": "This very pair wasn't compared. In the check's ZnO on GaN, the barrier for holes is 0.71 eV below one group's measured value. This design may miss by another amount.", "quench_ps": 13.8, "partly_crystallised": false, "strongest_bragg_peak_of_the_cations": 0.305, "barriers_ev": {"electrons": 0.785, "holes": 0.514}, "r2scan_gap_at_one_k_point_ev": 1.679, "largest_force_left_ev_angstrom": 0.044, "structure_from_learned_potential": {"lattice_angstrom": [[9.567, 5.524, 0.0], [-9.567, 5.524, 0.0], [0.0, 0.0, 48.846]], "sites_fractional": [["Ga", 0.0019, 0.4985, 0.572], ["Ga", 0.1719, 0.8355, 0.5735], ["Ga", 0.0011, 0.9968, 0.5737], ["Ga", 0.1664, 0.3304, 0.5727], ["Ga", 0.3297, 0.6598, 0.5741], ["Ga", 0.3356, 0.169, 0.5753], ["Ga", 0.5017, 0.5022, 0.5741], ["Ga", 0.6685, 0.8313, 0.5767], ["Ga", 0.5004, 0.9998, 0.5751], ["Ga", 0.669, 0.3349, 0.5749], ["Ga", 0.8365, 0.6666, 0.5731], ["Ga", 0.8335, 0.1655, 0.5755], ["N", 0.1679, 0.6674, 0.5607], ["N", 0.3372, 0.0032, 0.5614], ["N", 0.1674, 0.1639, 0.5613], ["N", 0.3329, 0.4977, 0.5604], ["N", 0.4997, 0.8307, 0.5631], ["N", 0.5025, 0.334, 0.5618], ["N", 0.6708, 0.6688, 0.5615], ["N", 0.8337, 0.9982, 0.5621], ["N", 0.6661, 0.1661, 0.5621], ["N", 0.8344, 0.4992, 0.5608], ["N", 0.0029, 0.8326, 0.5606], ["N", 0.9983, 0.3299, 0.5605], ["Ga", 0.1672, 0.6671, 0.5208], ["Ga", 0.3343, 0.0009, 0.5214], ["Ga", 0.167, 0.1661, 0.5212], ["Ga", 0.3335, 0.4999, 0.5208], ["Ga", 0.5004, 0.8331, 0.522], ["Ga", 0.5004, 0.3333, 0.5216], ["Ga", 0.6672, 0.6675, 0.5214], ["Ga", 0.833, 0.9996, 0.5218], ["Ga", 0.6667, 0.1667, 0.5218], ["Ga", 0.8329, 0.4996, 0.5209], ["Ga", 0.0004, 0.8333, 0.5209], ["Ga", 0.9993, 0.3321, 0.5209], ["N", 0.0, 0.5, 0.5081], ["N", 0.1667, 0.8333, 0.5081], ["N", 0.0, 0.0, 0.5081], ["N", 0.1667, 0.3333, 0.5081], ["N", 0.3333, 0.6667, 0.5081], ["N", 0.3333, 0.1667, 0.5081], ["N", 0.5, 0.5, 0.5081], ["N", 0.6667, 0.8333, 0.5081], ["N", 0.5, 0.0, 0.5081], ["N", 0.6667, 0.3333, 0.5081], ["N", 0.8333, 0.6667, 0.5081], ["N", 0.8333, 0.1667, 0.5081], ["Ga", 0.0, 0.5, 0.4681], ["Ga", 0.1667, 0.8333, 0.4681], ["Ga", 0.0, 0.0, 0.4681], ["Ga", 0.1667, 0.3333, 0.4681], ["Ga", 0.3333, 0.6667, 0.4681], ["Ga", 0.3333, 0.1667, 0.4681], ["Ga", 0.5, 0.5, 0.4681], ["Ga", 0.6667, 0.8333, 0.4681], ["Ga", 0.5, 0.0, 0.4681], ["Ga", 0.6667, 0.3333, 0.4681], ["Ga", 0.8333, 0.6667, 0.4681], ["Ga", 0.8333, 0.1667, 0.4681], ["N", 0.1667, 0.6667, 0.455], ["N", 0.3333, 1.0, 0.455], ["N", 0.1667, 0.1667, 0.455], ["N", 0.3333, 0.5, 0.455], ["N", 0.5, 0.8333, 0.455], ["N", 0.5, 0.3333, 0.455], ["N", 0.6667, 0.6667, 0.455], ["N", 0.8333, 1.0, 0.455], ["N", 0.6667, 0.1667, 0.455], ["N", 0.8333, 0.5, 0.455], ["N", 0.0, 0.8333, 0.455], ["N", 1.0, 0.3333, 0.455], ["Ga", 0.1667, 0.6667, 0.4149], ["Ga", 0.3333, 1.0, 0.4149], ["Ga", 0.1667, 0.1667, 0.4149], ["Ga", 0.3333, 0.5, 0.4149], ["Ga", 0.5, 0.8333, 0.4149], ["Ga", 0.5, 0.3333, 0.4149], ["Ga", 0.6667, 0.6667, 0.4149], ["Ga", 0.8333, 1.0, 0.4149], ["Ga", 0.6667, 0.1667, 0.4149], ["Ga", 0.8333, 0.5, 0.4149], ["Ga", 0.0, 0.8333, 0.4149], ["Ga", 1.0, 0.3333, 0.4149], ["N", 0.0, 0.5, 0.4018], ["N", 0.1667, 0.8333, 0.4018], ["N", 0.0, 0.0, 0.4018], ["N", 0.1667, 0.3333, 0.4018], ["N", 0.3333, 0.6667, 0.4018], ["N", 0.3333, 0.1667, 0.4018], ["N", 0.5, 0.5, 0.4018], ["N", 0.6667, 0.8333, 0.4018], ["N", 0.5, 0.0, 0.4018], ["N", 0.6667, 0.3333, 0.4018], ["N", 0.8333, 0.6667, 0.4018], ["N", 0.8333, 0.1667, 0.4018], ["Ga", 0.0, 0.5, 0.3617], ["Ga", 0.1667, 0.8333, 0.3617], ["Ga", 0.0, 0.0, 0.3617], ["Ga", 0.1667, 0.3333, 0.3617], ["Ga", 0.3333, 0.6667, 0.3617], ["Ga", 0.3333, 0.1667, 0.3617], ["Ga", 0.5, 0.5, 0.3617], ["Ga", 0.6667, 0.8333, 0.3617], ["Ga", 0.5, 0.0, 0.3617], ["Ga", 0.6667, 0.3333, 0.3617], ["Ga", 0.8333, 0.6667, 0.3617], ["Ga", 0.8333, 0.1667, 0.3617], ["N", 0.1667, 0.6667, 0.3486], ["N", 0.3333, 1.0, 0.3486], ["N", 0.1667, 0.1667, 0.3486], ["N", 0.3333, 0.5, 0.3486], ["N", 0.5, 0.8333, 0.3486], ["N", 0.5, 0.3333, 0.3486], ["N", 0.6667, 0.6667, 0.3486], ["N", 0.8333, 1.0, 0.3486], ["N", 0.6667, 0.1667, 0.3486], ["N", 0.8333, 0.5, 0.3486], ["N", 0.0, 0.8333, 0.3486], ["N", 1.0, 0.3333, 0.3486], ["H", 0.3333, 1.0, 0.3277], ["H", 0.1667, 0.1667, 0.3277], ["H", 0.3333, 0.5, 0.3277], ["H", 0.5, 0.8333, 0.3277], ["H", 0.6667, 0.6667, 0.3277], ["H", 0.6667, 0.1667, 0.3277], ["H", 0.8333, 0.5, 0.3277], ["H", 0.0, 0.8333, 0.3277], ["H", 1.0, 0.3333, 0.3277], ["Ga", 0.0006, 0.5032, 0.0015], ["Ga", 0.1671, 0.8354, 0.9986], ["Ga", 0.9963, 0.0003, 0.999], ["Ga", 0.1669, 0.3337, 0.0007], ["Ga", 0.3315, 0.6662, 0.0027], ["Ga", 0.3324, 0.1685, 0.9986], ["Ga", 0.4968, 0.4979, 0.0022], ["Ga", 0.6651, 0.8341, 0.0008], ["Ga", 0.4996, 0.0016, 0.0005], ["Ga", 0.6678, 0.3356, 0.9999], ["Ga", 0.8353, 0.6679, 0.001], ["Ga", 0.8349, 0.1672, 0.9991], ["N", 0.1653, 0.6704, 0.0138], ["N", 0.3332, 0.0027, 0.0123], ["N", 0.1648, 0.165, 0.0126], ["N", 0.3312, 0.4988, 0.0146], ["N", 0.5002, 0.8357, 0.0137], ["N", 0.4999, 0.3311, 0.0132], ["N", 0.6669, 0.6671, 0.0128], ["N", 0.8313, 0.001, 0.0131], ["N", 0.6687, 0.1683, 0.0123], ["N", 0.8325, 0.5011, 0.0138], ["N", 0.0, 0.8352, 0.0126], ["N", 0.9995, 0.3338, 0.0126], ["Ga", 0.1663, 0.6678, 0.0535], ["Ga", 0.333, 0.0004, 0.0527], ["Ga", 0.1666, 0.166, 0.0528], ["Ga", 0.3328, 0.4995, 0.054], ["Ga", 0.5005, 0.8341, 0.0536], ["Ga", 0.4999, 0.3321, 0.0532], ["Ga", 0.6671, 0.667, 0.0533], ["Ga", 0.8336, 0.0005, 0.0531], ["Ga", 0.6673, 0.167, 0.0528], ["Ga", 0.833, 0.5, 0.0535], ["Ga", 0.0006, 0.834, 0.0528], ["Ga", 0.9999, 0.333, 0.0531], ["N", 0.0, 0.5, 0.0663], ["N", 0.1667, 0.8333, 0.0663], ["N", 0.0, 0.0, 0.0663], ["N", 0.1667, 0.3333, 0.0663], ["N", 0.3333, 0.6667, 0.0663], ["N", 0.3333, 0.1667, 0.0663], ["N", 0.5, 0.5, 0.0663], ["N", 0.6667, 0.8333, 0.0663], ["N", 0.5, 0.0, 0.0663], ["N", 0.6667, 0.3333, 0.0663], ["N", 0.8333, 0.6667, 0.0663], ["N", 0.8333, 0.1667, 0.0663], ["Ga", 0.0, 0.5, 0.1063], ["Ga", 0.1667, 0.8333, 0.1063], ["Ga", 0.0, 0.0, 0.1063], ["Ga", 0.1667, 0.3333, 0.1063], ["Ga", 0.3333, 0.6667, 0.1063], ["Ga", 0.3333, 0.1667, 0.1063], ["Ga", 0.5, 0.5, 0.1063], ["Ga", 0.6667, 0.8333, 0.1063], ["Ga", 0.5, 0.0, 0.1063], ["Ga", 0.6667, 0.3333, 0.1063], ["Ga", 0.8333, 0.6667, 0.1063], ["Ga", 0.8333, 0.1667, 0.1063], ["N", 0.1667, 0.6667, 0.1194], ["N", 0.3333, 1.0, 0.1194], ["N", 0.1667, 0.1667, 0.1194], ["N", 0.3333, 0.5, 0.1194], ["N", 0.5, 0.8333, 0.1194], ["N", 0.5, 0.3333, 0.1194], ["N", 0.6667, 0.6667, 0.1194], ["N", 0.8333, 1.0, 0.1194], ["N", 0.6667, 0.1667, 0.1194], ["N", 0.8333, 0.5, 0.1194], ["N", 0.0, 0.8333, 0.1194], ["N", 1.0, 0.3333, 0.1194], ["Ga", 0.1667, 0.6667, 0.1595], ["Ga", 0.3333, 1.0, 0.1595], ["Ga", 0.1667, 0.1667, 0.1595], ["Ga", 0.3333, 0.5, 0.1595], ["Ga", 0.5, 0.8333, 0.1595], ["Ga", 0.5, 0.3333, 0.1595], ["Ga", 0.6667, 0.6667, 0.1595], ["Ga", 0.8333, 1.0, 0.1595], ["Ga", 0.6667, 0.1667, 0.1595], ["Ga", 0.8333, 0.5, 0.1595], ["Ga", 0.0, 0.8333, 0.1595], ["Ga", 1.0, 0.3333, 0.1595], ["N", 0.0, 0.5, 0.1726], ["N", 0.1667, 0.8333, 0.1726], ["N", 0.0, 0.0, 0.1726], ["N", 0.1667, 0.3333, 0.1726], ["N", 0.3333, 0.6667, 0.1726], ["N", 0.3333, 0.1667, 0.1726], ["N", 0.5, 0.5, 0.1726], ["N", 0.6667, 0.8333, 0.1726], ["N", 0.5, 0.0, 0.1726], ["N", 0.6667, 0.3333, 0.1726], ["N", 0.8333, 0.6667, 0.1726], ["N", 0.8333, 0.1667, 0.1726], ["Ga", 0.0, 0.5, 0.2127], ["Ga", 0.1667, 0.8333, 0.2127], ["Ga", 0.0, 0.0, 0.2127], ["Ga", 0.1667, 0.3333, 0.2127], ["Ga", 0.3333, 0.6667, 0.2127], ["Ga", 0.3333, 0.1667, 0.2127], ["Ga", 0.5, 0.5, 0.2127], ["Ga", 0.6667, 0.8333, 0.2127], ["Ga", 0.5, 0.0, 0.2127], ["Ga", 0.6667, 0.3333, 0.2127], ["Ga", 0.8333, 0.6667, 0.2127], ["Ga", 0.8333, 0.1667, 0.2127], ["N", 0.1667, 0.6667, 0.2258], ["N", 0.3333, 1.0, 0.2258], ["N", 0.1667, 0.1667, 0.2258], ["N", 0.3333, 0.5, 0.2258], ["N", 0.5, 0.8333, 0.2258], ["N", 0.5, 0.3333, 0.2258], ["N", 0.6667, 0.6667, 0.2258], ["N", 0.8333, 1.0, 0.2258], ["N", 0.6667, 0.1667, 0.2258], ["N", 0.8333, 0.5, 0.2258], ["N", 0.0, 0.8333, 0.2258], ["N", 1.0, 0.3333, 0.2258], ["H", 0.3333, 1.0, 0.2467], ["H", 0.1667, 0.1667, 0.2467], ["H", 0.3333, 0.5, 0.2467], ["H", 0.5, 0.8333, 0.2467], ["H", 0.6667, 0.6667, 0.2467], ["H", 0.6667, 0.1667, 0.2467], ["H", 0.8333, 0.5, 0.2467], ["H", 0.0, 0.8333, 0.2467], ["H", 1.0, 0.3333, 0.2467], ["O", 0.7095, 0.5383, 0.8155], ["O", 0.968, 0.4887, 0.8543], ["Al", 0.7064, 0.5138, 0.7387], ["Zn", 0.7638, 0.3606, 0.6838], ["Al", 0.9709, 0.3182, 0.7865], ["O", 0.8157, 0.1478, 0.6128], ["O", 0.6008, 0.3676, 0.7579], ["Al", 0.1605, 0.8615, 0.6864], ["O", 0.4971, 0.9011, 0.8642], ["Al", 0.9728, 0.9981, 0.6904], ["Zn", 0.4432, 0.7888, 0.8315], ["O", 0.0983, 0.0642, 0.8029], ["Zn", 0.8766, 0.6773, 0.6857], ["O", 0.5062, 0.5117, 0.6632], ["Zn", 0.719, 0.3401, 0.8948], ["O", 0.9976, 0.5146, 0.9637], ["O", 0.9401, 0.3888, 0.7011], ["O", 0.0685, 0.1977, 0.904], ["O", 0.3377, 0.405, 0.9152], ["Al", 0.9751, 0.0313, 0.8899], ["O", 0.8853, 0.5242, 0.6595], ["Al", 0.7001, 0.6883, 0.8268], ["Zn", 0.4836, 0.829, 0.9482], ["Zn", 0.1276, 0.1682, 0.6325], ["O", 0.1694, 0.8599, 0.9611], ["O", 0.1413, 0.7658, 0.7741], ["Al", 0.3794, 0.7326, 0.6916], ["O", 0.0964, 0.4418, 0.9149], ["Zn", 0.229, 0.6394, 0.7744], ["O", 0.2519, 0.4751, 0.8666], ["O", 0.0006, 0.975, 0.6124], ["O", 0.3307, 0.6717, 0.9658], ["O", 0.5244, 0.9839, 0.7802], ["Zn", 0.304, 0.4481, 0.6763], ["O", 0.3273, 0.3543, 0.7653], ["Zn", 0.5428, 0.477, 0.6984], ["O", 0.5802, 0.2183, 0.8055], ["Zn", 0.331, 0.0198, 0.6313], ["O", 0.1286, 0.0009, 0.6996], ["O", 0.837, 0.1589, 0.9599], ["O", 0.6716, 0.8312, 0.6149], ["Al", 0.9954, 0.9237, 0.826], ["O", 0.9729, 0.8751, 0.7564], ["Al", 0.8603, 0.5051, 0.6245], ["Zn", 0.3891, 0.5306, 0.7453], ["O", 0.8261, 0.2555, 0.7568], ["O", 0.5052, 0.5169, 0.6106], ["Zn", 0.1402, 0.504, 0.8372], ["O", 0.4201, 0.295, 0.7148], ["O", 0.8238, 0.8449, 0.8112], ["Al", 0.4203, 0.2795, 0.7508], ["O", 0.3328, 0.0099, 0.6713], ["O", 0.4892, 0.0, 0.6143], ["Zn", 0.2983, 0.1625, 0.6891], ["O", 0.4862, 0.4856, 0.9647], ["O", 0.0812, 0.4601, 0.7652], ["Zn", 0.8071, 0.9765, 0.9421], ["Zn", 0.6716, 0.1716, 0.6296], ["Al", 0.8468, 0.5043, 0.9488], ["O", 0.2271, 0.7375, 0.6806], ["O", 0.967, 0.9866, 0.9616], ["O", 0.3374, 0.1893, 0.9599], ["O", 0.798, 0.9592, 0.9016], ["O", 0.3752, 0.3248, 0.8303], ["Zn", 0.3965, 0.4919, 0.842], ["Zn", 0.8285, 0.9948, 0.63], ["O", 0.5348, 0.674, 0.8321], ["O", 0.6891, 0.3482, 0.8572], ["Al", 0.1894, 0.3733, 0.8961], ["O", 0.1533, 0.3313, 0.6103], ["O", 0.0303, 0.8178, 0.6597], ["Al", 0.1476, 0.4764, 0.6242], ["O", 0.731, 0.4943, 0.7035], ["Zn", 0.7229, 0.7929, 0.7244], ["Zn", 0.3375, 0.0202, 0.944], ["Zn", 0.5472, 0.3322, 0.832], ["O", 0.9652, 0.1296, 0.7102], ["Zn", 0.6821, 0.0428, 0.8787], ["Al", 0.3689, 0.842, 0.8902], ["Zn", 0.5629, 0.6678, 0.6385], ["Zn", 0.8807, 0.6048, 0.842], ["O", 0.8595, 0.5046, 0.9133], ["O", 0.9978, 0.0267, 0.8547], ["Al", 0.1814, 0.8016, 0.8103], ["O", 0.477, 0.8871, 0.7114], ["O", 0.7044, 0.3547, 0.6129], ["Zn", 0.0112, 0.2593, 0.9391], ["Zn", 0.9936, 0.2626, 0.6814], ["Al", 0.8214, 0.3251, 0.8421], ["Zn", 0.0302, 0.5493, 0.8923], ["Zn", 0.0069, 0.8528, 0.9456], ["Zn", 0.4252, 0.3594, 0.634], ["O", 0.1767, 0.8564, 0.6113], ["Zn", 0.5192, 0.8707, 0.7501], ["O", 0.5018, 0.007, 0.9618], ["O", 0.6791, 0.1643, 0.9075], ["O", 0.869, 0.5683, 0.7543], ["O", 0.038, 0.7883, 0.8286], ["O", 0.1307, 0.4405, 0.6595], ["Zn", 0.957, 0.1509, 0.8311], ["O", 0.313, 0.968, 0.8155], ["O", 0.0017, 0.895, 0.9052], ["Zn", 0.4192, 0.8146, 0.6298], ["O", 0.0434, 0.7355, 0.7134], ["O", 0.0039, 0.4913, 0.6107], ["O", 0.879, 0.125, 0.7933], ["O", 0.1814, 0.3373, 0.9626], ["O", 0.6551, 0.1811, 0.6685], ["Zn", 0.726, 0.4104, 0.7891], ["Zn", 0.0633, 0.5584, 0.6802], ["O", 0.8214, 0.1747, 0.8529], ["O", 0.6337, 0.627, 0.9121], ["Al", 0.4353, 0.069, 0.7917], ["O", 0.8356, 0.6551, 0.9613], ["Zn", 0.6529, 0.6448, 0.9501], ["Zn", 0.859, 0.9447, 0.7772], ["O", 0.8593, 0.3614, 0.8068], ["Zn", 0.2367, 0.2739, 0.801], ["O", 0.6079, 0.5998, 0.7337], ["O", 0.0993, 0.3397, 0.8142], ["Zn", 0.8398, 0.1212, 0.7361], ["O", 0.8784, 0.6662, 0.6111], ["O", 0.4199, 0.7511, 0.9127], ["Zn", 0.4569, 0.6051, 0.9068], ["O", 0.2963, 0.6353, 0.612], ["Zn", 0.1749, 0.5603, 0.9457], ["O", 0.6515, 0.821, 0.9621], ["Zn", 0.5085, 0.03, 0.6866], ["Al", 0.0169, 0.8284, 0.6249], ["O", 0.4095, 0.6878, 0.7646], ["Zn", 0.1537, 0.0084, 0.7696], ["O", 0.7013, 0.3495, 0.9621], ["O", 0.8279, 0.8259, 0.6926], ["O", 0.187, 0.7286, 0.8822], ["O", 0.7929, 0.7054, 0.8576], ["Zn", 0.704, 0.1337, 0.7881], ["Zn", 0.1474, 0.8702, 0.8927], ["Al", 0.0115, 0.7412, 0.749], ["O", 0.7255, 0.928, 0.7481], ["O", 0.9629, 0.0856, 0.6591], ["O", 0.4767, 0.7605, 0.661], ["O", 0.3387, 0.9696, 0.9068], ["Al", 0.3383, 0.3458, 0.9488], ["O", 0.2656, 0.2677, 0.6611], ["O", 0.3494, 0.1097, 0.7647], ["Zn", 0.6695, 0.1716, 0.9456], ["Zn", 0.9434, 0.4399, 0.7387], ["Zn", 0.7768, 0.7656, 0.8917], ["O", 0.2468, 0.6844, 0.8183], ["O", 0.3322, 0.1777, 0.6135], ["O", 0.3432, 0.5713, 0.7068]]}, "structure_after_r2scan": {"lattice_angstrom": [[9.567, 5.524, 0.0], [-9.567, 5.524, 0.0], [0.0, 0.0, 48.846]], "sites_fractional": [["Ga", 0.0018, 0.4985, 0.5724], ["Ga", 0.1712, 0.8355, 0.5737], ["Ga", 0.0002, 0.9963, 0.5742], ["Ga", 0.1663, 0.3303, 0.5733], ["Ga", 0.3293, 0.6598, 0.5746], ["Ga", 0.3361, 0.1682, 0.5757], ["Ga", 0.5014, 0.5013, 0.5745], ["Ga", 0.6663, 0.8306, 0.5767], ["Ga", 0.4998, 0.9998, 0.5752], ["Ga", 0.669, 0.3346, 0.5751], ["Ga", 0.8362, 0.6659, 0.5734], ["Ga", 0.8326, 0.165, 0.5757], ["N", 0.1676, 0.6673, 0.5608], ["N", 0.3367, 0.0027, 0.5613], ["N", 0.1671, 0.1635, 0.5617], ["N", 0.3329, 0.4976, 0.5606], ["N", 0.4987, 0.8304, 0.5629], ["N", 0.5025, 0.3338, 0.5618], ["N", 0.6705, 0.6688, 0.5617], ["N", 0.8328, 0.9974, 0.5623], ["N", 0.666, 0.1659, 0.562], ["N", 0.8347, 0.4992, 0.5608], ["N", 0.0021, 0.8324, 0.5607], ["N", 0.9981, 0.3297, 0.5608], ["Ga", 0.1672, 0.6671, 0.5211], ["Ga", 0.3343, 0.001, 0.5215], ["Ga", 0.167, 0.1661, 0.5215], ["Ga", 0.3334, 0.4999, 0.5211], ["Ga", 0.5, 0.833, 0.5221], ["Ga", 0.5004, 0.3333, 0.5218], ["Ga", 0.6672, 0.6675, 0.5217], ["Ga", 0.8329, 0.9995, 0.522], ["Ga", 0.6666, 0.1667, 0.5219], ["Ga", 0.8331, 0.4997, 0.521], ["Ga", 0.0003, 0.8333, 0.5211], ["Ga", 0.9993, 0.3322, 0.5211], ["N", 0.0, 0.5, 0.5081], ["N", 0.1667, 0.8333, 0.5081], ["N", 0.0, 0.0, 0.5081], ["N", 0.1667, 0.3333, 0.5081], ["N", 0.3333, 0.6667, 0.5081], ["N", 0.3333, 0.1667, 0.5081], ["N", 0.5, 0.5, 0.5081], ["N", 0.6667, 0.8333, 0.5081], ["N", 0.5, 0.0, 0.5081], ["N", 0.6667, 0.3333, 0.5081], ["N", 0.8333, 0.6667, 0.5081], ["N", 0.8333, 0.1667, 0.5081], ["Ga", 0.0, 0.5, 0.4681], ["Ga", 0.1667, 0.8333, 0.4681], ["Ga", 0.0, 0.0, 0.4681], ["Ga", 0.1667, 0.3333, 0.4681], ["Ga", 0.3333, 0.6667, 0.4681], ["Ga", 0.3333, 0.1667, 0.4681], ["Ga", 0.5, 0.5, 0.4681], ["Ga", 0.6667, 0.8333, 0.4681], ["Ga", 0.5, 0.0, 0.4681], ["Ga", 0.6667, 0.3333, 0.4681], ["Ga", 0.8333, 0.6667, 0.4681], ["Ga", 0.8333, 0.1667, 0.4681], ["N", 0.1667, 0.6667, 0.455], ["N", 0.3333, 1.0, 0.455], ["N", 0.1667, 0.1667, 0.455], ["N", 0.3333, 0.5, 0.455], ["N", 0.5, 0.8333, 0.455], ["N", 0.5, 0.3333, 0.455], ["N", 0.6667, 0.6667, 0.455], ["N", 0.8333, 1.0, 0.455], ["N", 0.6667, 0.1667, 0.455], ["N", 0.8333, 0.5, 0.455], ["N", 0.0, 0.8333, 0.455], ["N", 1.0, 0.3333, 0.455], ["Ga", 0.1667, 0.6667, 0.4149], ["Ga", 0.3333, 1.0, 0.4149], ["Ga", 0.1667, 0.1667, 0.4149], ["Ga", 0.3333, 0.5, 0.4149], ["Ga", 0.5, 0.8333, 0.4149], ["Ga", 0.5, 0.3333, 0.4149], ["Ga", 0.6667, 0.6667, 0.4149], ["Ga", 0.8333, 1.0, 0.4149], ["Ga", 0.6667, 0.1667, 0.4149], ["Ga", 0.8333, 0.5, 0.4149], ["Ga", 0.0, 0.8333, 0.4149], ["Ga", 1.0, 0.3333, 0.4149], ["N", 0.0, 0.5, 0.4018], ["N", 0.1667, 0.8333, 0.4018], ["N", 0.0, 0.0, 0.4018], ["N", 0.1667, 0.3333, 0.4018], ["N", 0.3333, 0.6667, 0.4018], ["N", 0.3333, 0.1667, 0.4018], ["N", 0.5, 0.5, 0.4018], ["N", 0.6667, 0.8333, 0.4018], ["N", 0.5, 0.0, 0.4018], ["N", 0.6667, 0.3333, 0.4018], ["N", 0.8333, 0.6667, 0.4018], ["N", 0.8333, 0.1667, 0.4018], ["Ga", 0.0, 0.5, 0.3617], ["Ga", 0.1667, 0.8333, 0.3617], ["Ga", 0.0, 0.0, 0.3617], ["Ga", 0.1667, 0.3333, 0.3617], ["Ga", 0.3333, 0.6667, 0.3617], ["Ga", 0.3333, 0.1667, 0.3617], ["Ga", 0.5, 0.5, 0.3617], ["Ga", 0.6667, 0.8333, 0.3617], ["Ga", 0.5, 0.0, 0.3617], ["Ga", 0.6667, 0.3333, 0.3617], ["Ga", 0.8333, 0.6667, 0.3617], ["Ga", 0.8333, 0.1667, 0.3617], ["N", 0.1667, 0.6667, 0.3486], ["N", 0.3333, 1.0, 0.3486], ["N", 0.1667, 0.1667, 0.3486], ["N", 0.3333, 0.5, 0.3486], ["N", 0.5, 0.8333, 0.3486], ["N", 0.5, 0.3333, 0.3486], ["N", 0.6667, 0.6667, 0.3486], ["N", 0.8333, 1.0, 0.3486], ["N", 0.6667, 0.1667, 0.3486], ["N", 0.8333, 0.5, 0.3486], ["N", 0.0, 0.8333, 0.3486], ["N", 1.0, 0.3333, 0.3486], ["H", 0.3333, 1.0, 0.3277], ["H", 0.1667, 0.1667, 0.3277], ["H", 0.3333, 0.5, 0.3277], ["H", 0.5, 0.8333, 0.3277], ["H", 0.6667, 0.6667, 0.3277], ["H", 0.6667, 0.1667, 0.3277], ["H", 0.8333, 0.5, 0.3277], ["H", 0.0, 0.8333, 0.3277], ["H", 1.0, 0.3333, 0.3277], ["Ga", 0.0007, 0.5039, 0.0012], ["Ga", 0.1669, 0.836, 0.9982], ["Ga", 0.996, 0.0001, 0.9987], ["Ga", 0.1667, 0.3339, 0.0004], ["Ga", 0.3317, 0.6669, 0.002], ["Ga", 0.3324, 0.1685, 0.9981], ["Ga", 0.4966, 0.4979, 0.0018], ["Ga", 0.6646, 0.8343, 0.0003], ["Ga", 0.4996, 0.0018, 0.9999], ["Ga", 0.6681, 0.3359, 0.9995], ["Ga", 0.8348, 0.6682, 0.0005], ["Ga", 0.835, 0.1675, 0.9987], ["N", 0.1657, 0.671, 0.0136], ["N", 0.3334, 0.0031, 0.0121], ["N", 0.165, 0.1652, 0.0124], ["N", 0.3313, 0.4995, 0.0143], ["N", 0.5001, 0.8361, 0.0135], ["N", 0.5001, 0.3312, 0.013], ["N", 0.6666, 0.6674, 0.0127], ["N", 0.8311, 0.0012, 0.013], ["N", 0.6687, 0.1685, 0.0122], ["N", 0.8326, 0.5016, 0.0137], ["N", 0.9999, 0.8352, 0.0125], ["N", 0.9996, 0.3343, 0.0125], ["Ga", 0.1664, 0.668, 0.0533], ["Ga", 0.3331, 0.0005, 0.0524], ["Ga", 0.1666, 0.166, 0.0526], ["Ga", 0.3327, 0.4997, 0.0537], ["Ga", 0.5004, 0.8342, 0.0533], ["Ga", 0.4998, 0.3321, 0.0529], ["Ga", 0.6671, 0.667, 0.0531], ["Ga", 0.8334, 0.0005, 0.0529], ["Ga", 0.6673, 0.1669, 0.0526], ["Ga", 0.8329, 0.5002, 0.0533], ["Ga", 0.0005, 0.8339, 0.0526], ["Ga", 0.9999, 0.3331, 0.0529], ["N", 0.0, 0.5, 0.0663], ["N", 0.1667, 0.8333, 0.0663], ["N", 0.0, 0.0, 0.0663], ["N", 0.1667, 0.3333, 0.0663], ["N", 0.3333, 0.6667, 0.0663], ["N", 0.3333, 0.1667, 0.0663], ["N", 0.5, 0.5, 0.0663], ["N", 0.6667, 0.8333, 0.0663], ["N", 0.5, 0.0, 0.0663], ["N", 0.6667, 0.3333, 0.0663], ["N", 0.8333, 0.6667, 0.0663], ["N", 0.8333, 0.1667, 0.0663], ["Ga", 0.0, 0.5, 0.1063], ["Ga", 0.1667, 0.8333, 0.1063], ["Ga", 0.0, 0.0, 0.1063], ["Ga", 0.1667, 0.3333, 0.1063], ["Ga", 0.3333, 0.6667, 0.1063], ["Ga", 0.3333, 0.1667, 0.1063], ["Ga", 0.5, 0.5, 0.1063], ["Ga", 0.6667, 0.8333, 0.1063], ["Ga", 0.5, 0.0, 0.1063], ["Ga", 0.6667, 0.3333, 0.1063], ["Ga", 0.8333, 0.6667, 0.1063], ["Ga", 0.8333, 0.1667, 0.1063], ["N", 0.1667, 0.6667, 0.1194], ["N", 0.3333, 1.0, 0.1194], ["N", 0.1667, 0.1667, 0.1194], ["N", 0.3333, 0.5, 0.1194], ["N", 0.5, 0.8333, 0.1194], ["N", 0.5, 0.3333, 0.1194], ["N", 0.6667, 0.6667, 0.1194], ["N", 0.8333, 1.0, 0.1194], ["N", 0.6667, 0.1667, 0.1194], ["N", 0.8333, 0.5, 0.1194], ["N", 0.0, 0.8333, 0.1194], ["N", 1.0, 0.3333, 0.1194], ["Ga", 0.1667, 0.6667, 0.1595], ["Ga", 0.3333, 1.0, 0.1595], ["Ga", 0.1667, 0.1667, 0.1595], ["Ga", 0.3333, 0.5, 0.1595], ["Ga", 0.5, 0.8333, 0.1595], ["Ga", 0.5, 0.3333, 0.1595], ["Ga", 0.6667, 0.6667, 0.1595], ["Ga", 0.8333, 1.0, 0.1595], ["Ga", 0.6667, 0.1667, 0.1595], ["Ga", 0.8333, 0.5, 0.1595], ["Ga", 0.0, 0.8333, 0.1595], ["Ga", 1.0, 0.3333, 0.1595], ["N", 0.0, 0.5, 0.1726], ["N", 0.1667, 0.8333, 0.1726], ["N", 0.0, 0.0, 0.1726], ["N", 0.1667, 0.3333, 0.1726], ["N", 0.3333, 0.6667, 0.1726], ["N", 0.3333, 0.1667, 0.1726], ["N", 0.5, 0.5, 0.1726], ["N", 0.6667, 0.8333, 0.1726], ["N", 0.5, 0.0, 0.1726], ["N", 0.6667, 0.3333, 0.1726], ["N", 0.8333, 0.6667, 0.1726], ["N", 0.8333, 0.1667, 0.1726], ["Ga", 0.0, 0.5, 0.2127], ["Ga", 0.1667, 0.8333, 0.2127], ["Ga", 0.0, 0.0, 0.2127], ["Ga", 0.1667, 0.3333, 0.2127], ["Ga", 0.3333, 0.6667, 0.2127], ["Ga", 0.3333, 0.1667, 0.2127], ["Ga", 0.5, 0.5, 0.2127], ["Ga", 0.6667, 0.8333, 0.2127], ["Ga", 0.5, 0.0, 0.2127], ["Ga", 0.6667, 0.3333, 0.2127], ["Ga", 0.8333, 0.6667, 0.2127], ["Ga", 0.8333, 0.1667, 0.2127], ["N", 0.1667, 0.6667, 0.2258], ["N", 0.3333, 1.0, 0.2258], ["N", 0.1667, 0.1667, 0.2258], ["N", 0.3333, 0.5, 0.2258], ["N", 0.5, 0.8333, 0.2258], ["N", 0.5, 0.3333, 0.2258], ["N", 0.6667, 0.6667, 0.2258], ["N", 0.8333, 1.0, 0.2258], ["N", 0.6667, 0.1667, 0.2258], ["N", 0.8333, 0.5, 0.2258], ["N", 0.0, 0.8333, 0.2258], ["N", 1.0, 0.3333, 0.2258], ["H", 0.3333, 1.0, 0.2467], ["H", 0.1667, 0.1667, 0.2467], ["H", 0.3333, 0.5, 0.2467], ["H", 0.5, 0.8333, 0.2467], ["H", 0.6667, 0.6667, 0.2467], ["H", 0.6667, 0.1667, 0.2467], ["H", 0.8333, 0.5, 0.2467], ["H", 0.0, 0.8333, 0.2467], ["H", 1.0, 0.3333, 0.2467], ["O", 0.7041, 0.5372, 0.8146], ["O", 0.9684, 0.4906, 0.8546], ["Al", 0.7024, 0.5128, 0.7391], ["Zn", 0.7581, 0.3576, 0.6844], ["Al", 0.9686, 0.3175, 0.7875], ["O", 0.8134, 0.1446, 0.6129], ["O", 0.5984, 0.3655, 0.7581], ["Al", 0.1567, 0.8569, 0.6867], ["O", 0.4961, 0.904, 0.8617], ["Al", 0.9662, 0.9952, 0.6915], ["Zn", 0.4584, 0.816, 0.8241], ["O", 0.0962, 0.063, 0.8031], ["Zn", 0.8711, 0.6742, 0.6862], ["O", 0.5027, 0.5025, 0.6637], ["Zn", 0.72, 0.3452, 0.8944], ["O", 0.9981, 0.5172, 0.9635], ["O", 0.9344, 0.3848, 0.7018], ["O", 0.0643, 0.1985, 0.9034], ["O", 0.3349, 0.4022, 0.9149], ["Al", 0.9734, 0.0305, 0.89], ["O", 0.8819, 0.5194, 0.66], ["Al", 0.695, 0.6887, 0.8253], ["Zn", 0.4832, 0.8303, 0.9467], ["Zn", 0.117, 0.1676, 0.6338], ["O", 0.1694, 0.861, 0.9607], ["O", 0.1356, 0.7659, 0.7747], ["Al", 0.3784, 0.729, 0.6929], ["O", 0.0966, 0.4429, 0.9147], ["Zn", 0.2177, 0.6325, 0.7754], ["O", 0.2572, 0.4809, 0.867], ["O", 0.9941, 0.9721, 0.6128], ["O", 0.3311, 0.6743, 0.9651], ["O", 0.5163, 0.9569, 0.789], ["Zn", 0.2997, 0.443, 0.6764], ["O", 0.3221, 0.3435, 0.7654], ["Zn", 0.5344, 0.4727, 0.6996], ["O", 0.5792, 0.2126, 0.8061], ["Zn", 0.3303, 0.0146, 0.632], ["O", 0.1225, 0.9965, 0.6988], ["O", 0.8377, 0.1595, 0.9596], ["O", 0.6567, 0.8288, 0.6152], ["Al", 0.9923, 0.9227, 0.8261], ["O", 0.9753, 0.8793, 0.7562], ["Al", 0.8608, 0.5046, 0.625], ["Zn", 0.3809, 0.5206, 0.746], ["O", 0.8111, 0.2486, 0.7578], ["O", 0.5072, 0.5131, 0.611], ["Zn", 0.1436, 0.5103, 0.8378], ["O", 0.4166, 0.2871, 0.7154], ["O", 0.8235, 0.8456, 0.8107], ["Al", 0.4183, 0.2708, 0.7513], ["O", 0.3306, 0.0046, 0.6719], ["O", 0.4904, 0.9992, 0.6142], ["Zn", 0.295, 0.1571, 0.6894], ["O", 0.4846, 0.4843, 0.9644], ["O", 0.0749, 0.452, 0.7646], ["Zn", 0.8065, 0.9757, 0.9419], ["Zn", 0.6713, 0.172, 0.6303], ["Al", 0.8469, 0.506, 0.9485], ["O", 0.2256, 0.7335, 0.6823], ["O", 0.9647, 0.9835, 0.9616], ["O", 0.3366, 0.1885, 0.9595], ["O", 0.7965, 0.9586, 0.9017], ["O", 0.3747, 0.3304, 0.8304], ["Zn", 0.3978, 0.5025, 0.84], ["Zn", 0.821, 0.9899, 0.6307], ["O", 0.5323, 0.6823, 0.8286], ["O", 0.6919, 0.3564, 0.8568], ["Al", 0.1881, 0.3732, 0.8955], ["O", 0.1536, 0.3327, 0.6108], ["O", 0.0277, 0.8097, 0.6597], ["Al", 0.1502, 0.4795, 0.625], ["O", 0.7254, 0.492, 0.7039], ["Zn", 0.7128, 0.7913, 0.7243], ["Zn", 0.3374, 0.0193, 0.9428], ["Zn", 0.5468, 0.3368, 0.8314], ["O", 0.9596, 0.1263, 0.7113], ["Zn", 0.6741, 0.0456, 0.8772], ["Al", 0.3697, 0.8435, 0.888], ["Zn", 0.5591, 0.6591, 0.6397], ["Zn", 0.8701, 0.6009, 0.8429], ["O", 0.861, 0.5082, 0.9132], ["O", 0.9927, 0.0247, 0.8547], ["Al", 0.173, 0.7972, 0.8113], ["O", 0.4757, 0.8828, 0.7134], ["O", 0.707, 0.3542, 0.6128], ["Zn", 0.01, 0.2612, 0.9384], ["Zn", 0.9871, 0.2599, 0.6825], ["Al", 0.8233, 0.3295, 0.8422], ["Zn", 0.0317, 0.5531, 0.8921], ["Zn", 0.0083, 0.8545, 0.9444], ["Zn", 0.4208, 0.3531, 0.6344], ["O", 0.1738, 0.8583, 0.6111], ["Zn", 0.5153, 0.8631, 0.753], ["O", 0.5025, 0.0081, 0.9614], ["O", 0.6793, 0.168, 0.9068], ["O", 0.8653, 0.5679, 0.7546], ["O", 0.03, 0.7842, 0.8297], ["O", 0.1275, 0.4379, 0.66], ["Zn", 0.9567, 0.1519, 0.8315], ["O", 0.3, 0.9663, 0.8167], ["O", 0.006, 0.8995, 0.905], ["Zn", 0.4457, 0.8191, 0.6292], ["O", 0.0382, 0.7333, 0.7136], ["O", 0.0062, 0.4938, 0.6111], ["O", 0.8782, 0.1258, 0.7937], ["O", 0.1801, 0.3365, 0.9624], ["O", 0.6511, 0.1762, 0.6691], ["Zn", 0.7253, 0.4089, 0.7889], ["Zn", 0.0599, 0.5558, 0.6812], ["O", 0.8199, 0.1773, 0.8527], ["O", 0.6261, 0.627, 0.9114], ["Al", 0.4315, 0.0607, 0.7943], ["O", 0.8328, 0.6545, 0.9612], ["Zn", 0.65, 0.6444, 0.9491], ["Zn", 0.8629, 0.9476, 0.7768], ["O", 0.8599, 0.3653, 0.8071], ["Zn", 0.2335, 0.2721, 0.8016], ["O", 0.6034, 0.598, 0.7344], ["O", 0.0985, 0.3416, 0.8148], ["Zn", 0.8343, 0.1204, 0.7369], ["O", 0.8768, 0.6647, 0.6113], ["O", 0.4213, 0.7547, 0.9112], ["Zn", 0.4482, 0.6016, 0.9046], ["O", 0.3006, 0.6372, 0.6124], ["Zn", 0.1751, 0.5624, 0.9451], ["O", 0.6499, 0.8212, 0.9618], ["Zn", 0.5062, 0.0238, 0.6878], ["Al", 0.0146, 0.8272, 0.6253], ["O", 0.3967, 0.6778, 0.7645], ["Zn", 0.1574, 0.0023, 0.7713], ["O", 0.7024, 0.3502, 0.9618], ["O", 0.8213, 0.8228, 0.6928], ["O", 0.1868, 0.7311, 0.8811], ["O", 0.7784, 0.7004, 0.8571], ["Zn", 0.6998, 0.1282, 0.7904], ["Zn", 0.149, 0.8743, 0.8911], ["Al", 0.0077, 0.7412, 0.7491], ["O", 0.7195, 0.926, 0.7491], ["O", 0.9536, 0.0819, 0.6599], ["O", 0.4787, 0.7577, 0.6624], ["O", 0.3407, 0.9714, 0.9055], ["Al", 0.3366, 0.3451, 0.9483], ["O", 0.26, 0.2621, 0.6613], ["O", 0.355, 0.101, 0.7655], ["Zn", 0.6698, 0.1721, 0.9448], ["Zn", 0.9319, 0.4335, 0.7396], ["Zn", 0.7606, 0.7684, 0.89], ["O", 0.2439, 0.6852, 0.8176], ["O", 0.3374, 0.1753, 0.6136], ["O", 0.3432, 0.5655, 0.7071]]}, "definitions": "The barrier for holes is the channel's valence edge less the insulator's, and that for electrons is the insulator's conduction edge less the channel's. By our own rule, the glass's valence edge passes over one filled level for every 20 anions, which in oxides usually puts it 0.2 to 0.7 eV under the highest, and with nitrogen can put it further. Its conduction edge passes over up to as many empty levels that are spread over fewer than ten atoms.", "run_times": ["r²SCAN and HSE06 on the channel's crystal (4 atoms): 11 s on 16 vCPUs (Intel Xeon).", "melt, quench and vibrations of the glass with PET-MAD, 6 runs (129 atoms): 1,602 to 2,040 s each on 4 vCPUs (AMD EPYC, Intel Xeon).", "r²SCAN relaxation of the glass in the DFT code, 6 runs (129 atoms): 251 to 1,633 s each on 16 vCPUs (Intel Xeon).", "levels of the glass in the DFT code, once with HSE06 and twice with dielectric-dependent PBE0, 6 runs (129 atoms): 436 to 1,385 s each on 16 vCPUs (Intel Xeon).", "melt and quench of the insulator on the channel with PET-MAD, 10 runs (319 atoms): 819 to 1,285 s each on 16 vCPUs (AMD EPYC, Intel Xeon).", "r²SCAN relaxation of the stack in the DFT code, 10 runs (409 atoms): 409 to 1,229 s each on 16 vCPUs (Intel Xeon)."]}